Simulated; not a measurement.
{"formula": "Cu3Mo2O8(OH)2", "space_group": "P2_1/c", "property": "band gap and magnetic moments under pressure", "method": {"name": "r²SCAN, from cells of slightly less and more volume with the shape and atoms relaxed, at 0 K", "program": "dft", "known_error": "In our tests of r²SCAN on nine mostly stiff crystals without moments, the gap's dE/d ln V was on average 1.0 eV from the measured one and its dE/dP 7 meV per GPa, though a soft crystal's error per GPa can be many times that, and those tests say nothing of a magnet's slopes."}, "notes": ["The remaining notes are on the crystal's structure and ground state.", "r²SCAN can choose the wrong magnetic order, or give one to a crystal that really has none."], "caution": "The crystal's structure or ground state is in some doubt; see the notes after the results.", "values": {"gap_slope_with_pressure_meV_per_GPa": -36.2, "gap_slope_with_log_volume_eV": 1.83, "least_direct_gap_slope_with_log_volume_eV": 1.71, "log_moment_slope_with_log_volume": 0.08, "hydrostatic_bulk_modulus_GPa": 50.6}, "structure": {"cell": {"a": 5.398, "b": 13.956, "c": 7.19, "beta": 129.6}, "sites": [["Cu", "2a", 0, 0, 0], ["Cu", "4e", 0.3763, 0.0944, 0.517], ["Mo", "4e", 0.4196, 0.654, 0.3764], ["O", "4e", 0.0387, 0.629, 0.0881], ["O", "4e", 0.2113, 0.5303, 0.8424], ["O", "4e", 0.2647, 0.1129, 0.12], ["O", "4e", 0.4409, 0.5911, 0.5963], ["O", "4e", 0.4554, 0.7224, 0.937], ["H", "4e", 0.0874, 0.5674, 0.8735]], "relaxed_in": "r²SCAN", "starting_structure": "a measured one from the Crystallography Open Database"}, "ground_state": {"method": "r²SCAN", "program": "dft", "energy_above_hull_meV_per_atom": 0, "band_gap_eV": 1.22, "magnetic_order": "ferrimagnetic", "kind_of_order_is_decided_in_this_method": false}, "notes_on_the_results": {"notes": ["With 2% less and more volume (steps of 0.02 in ln V), and the shape and atoms relaxed, in the same magnetic order, the pressure changes by +1.07 and −0.95 GPa, which is a bulk modulus of 50.6 GPa. Each 1% of volume changes a by 0.49%, b by 0.11% and c by 0.56%, and the angles too.", "The r²SCAN gap changes by −37 meV when squeezed and by +37 meV when stretched, so dE/d ln V is 1.83 eV and dE/dP is −36.2 meV per GPa.", "The least direct gap changes by −35 meV when squeezed and by +34 meV when stretched, so its dE/d ln V is 1.71 eV and its dE/dP is −33.8 meV per GPa.", "The integral of the spin density's size, which is 0.17 μB per atom, changes by −0.17% when squeezed and by +0.16% when stretched, so d ln m/d ln V is 0.08. The net moment doesn't change.", "The remaining notes are on the crystal's structure and ground state.", "The magnetic order is undecided, since most of the net moment is that of Cu spins, alone or in chains or layers, on which the other spins' couplings largely cancel, and no order was obtained that differs only in that these alternate.", "In its magnetic order, a distortion shifts atoms by up to 0.01 Å, which is averaged out in the structure that is given.", "Without a U, the gap in r²SCAN of a compound with moments on an open d shell can be several times too narrow."]}, "run_times": {"this_property": ["r²SCAN relaxation in a fixed cell, 9 runs (34 atoms, 96 k-points, spin-polarised): from 2.5 min (3 steps) to 5.7 min (5 steps) on 16 vCPUs (Intel Xeon), summing to 37 min.", "r²SCAN single point with band energies, 3 runs (34 atoms, 96 k-points, spin-polarised): from 92 s to 3.0 min (both of those: bands at 35 k-points) on 16 vCPUs (Intel Xeon), summing to 6.3 min.", "Together these used 12 vCPU-hours."]}}